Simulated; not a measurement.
{"formula": "TeO3", "space_group": "R-3c", "property": "band gap's change with temperature", "method": {"name": "the non-adiabatic theory of Allen, Heine and Cardona, with r²SCAN's electrons and harmonic phonons from displaced atoms in a supercell, and a learned potential's thermal expansion", "program": "VASP 6.6.1, with our DFT code for the Born charges, the electronic permittivity and the expansion's effect on the gap; UPET 0.3.1 for the learned potentials; phonopy 4.13.0 to test the phonons; and our own scripts for the force constants, the longest polar waves, Fröhlich's estimate and the expansion", "known_error": "In our tests on tetrahedral group IV, III–V and II–VI semiconductors, 12 slopes near 300 K were typically 12% off measurement, mostly too gentle, and 15 zero-point shifts 40% off (most against the values in Miglio et al., arXiv:2011.12765), mostly too large in size, but other crystals may err far more: in LiH the method missed nearly all of the gap's measured fall from 0 to 300 K."}, "notes": ["Each shift, and each change of the cell, is from the static crystal, whose atoms are at rest. A band edge's shift is positive upward in energy. The edges' wave vectors are the ground state's, and a real or warm crystal may order its valleys otherwise. Excitons, spin–orbit coupling and the phonons' anharmonicity are left out.", "The thermal expansion is by the quasi-harmonic approximation to first order, in the learned potential PET-OMAD, on a structure that the potential relaxed and DFT didn't. Its strains are put on the cell that is given, and DFT gives their effect on the gap.", "Such potentials' expansions are typically 10 to 20% off measurement, and sometimes far more, and they often err on which axis expands more.", "The phonons were calculated in one supercell, of 96 atoms and with one wave vector for its electrons, and interpolated to a mesh of 16×16×16, with a correction for longer polar waves.", "A broadening of the levels by 20 meV leaves the polar phonons' part of the slope unsure by about 20%, and usually too steep.", "With Te, spin–orbit coupling can change an edge and its shift.", "Fröhlich's binding, αħω, is what the field of the polar phonons alone would give a carrier at its band edge, and is only for comparison. Its mass is the square of the mean of √m over directions and over the edge's bands, a polar phonon's energy from the edge.", "A band edge's k is in the reciprocal vectors of the cell that is given.", "The gap at 300 K is the ground state's gap without spin–orbit coupling plus the shift, so it has that gap's error.", "The remaining notes are on the crystal's structure and ground state.", "The gap in r²SCAN is typically 20 to 30% too narrow, by our tests."], "values": {"slope_at_300_K_meV_per_K": -0.77, "zero_point_shift_meV": -480, "shift_at_300_K_meV": -601, "change_from_0_to_300_K_meV": -121, "band_gap_at_300_K_in_r²SCAN_eV": 1.36, "by_vibrations_at_a_fixed_lattice": {"slope_at_300_K_meV_per_K": -0.58, "zero_point_shift_meV": -405, "shift_at_300_K_meV": -497}, "by_thermal_expansion": {"slope_at_300_K_meV_per_K": -0.19, "zero_point_shift_meV": -76, "shift_at_300_K_meV": -103}, "valence_edge_at_a_fixed_lattice": {"at": "a point near k = (0.11, 0, 0.22)", "slope_at_300_K_meV_per_K": 0.44, "zero_point_shift_meV": 270, "shift_at_300_K_meV": 342}, "conduction_edge_at_a_fixed_lattice": {"at": "Γ", "slope_at_300_K_meV_per_K": -0.14, "zero_point_shift_meV": -135, "shift_at_300_K_meV": -155}, "frohlich_coupling": {"hole": 4.4, "electron": 1.4}, "frohlich_binding_meV": {"hole": 310, "electron": 101}, "frohlich_mass_m_e": {"hole": 4.9, "electron": 0.53}, "mean_electronic_permittivity": 4.5, "mean_static_permittivity": 12.3, "mean_polar_phonon_meV": 70, "mean_phonon_meV": 53, "rms_displacement_along_one_axis_pm": {"O": {"0 K": 5.3, "300 K": 7.3}, "Te": {"0 K": 2.6, "300 K": 4.7}}, "volume_change_in_a_learned_potential_percent": {"0 K": 1.15, "300 K": 1.71}, "axes_change_at_300_K_in_a_learned_potential_percent": {"a": 0.77, "c": 0.16}}, "measured": ["Measured: band gap 3.25 eV (VF3-type rhombohedral (phase I, beta-TeO3), powder)."], "structure": {"cell": {"a": 4.945, "c": 13.079}, "sites": [["Te", "6b", 0, 0, 0], ["O", "18e", 0.3644, 0, 0.25]], "relaxed_in": "r²SCAN", "starting_structure": "a measured one from the Crystallography Open Database"}, "ground_state": {"method": "r²SCAN", "program": "our DFT code", "energy_above_hull_meV_per_atom": 0, "band_gap_eV": 1.96, "band_gap_with_spin_orbit_eV": 1.96, "magnetic_order": "none"}, "notes_on_the_results": {"notes": ["A second learned potential, PET-MAD, gives its own expansion, likewise of a structure that it relaxed, which moves the gap by −67 meV at 0 K and −88 meV at 300 K, with a slope of −0.147 meV/K.", "Halving that mesh moves the shifts at 0 and 300 K by 12 and 10 meV, and the slope by 0.01 meV/K.", "In VASP's runs for the vibrations, the gap between the wave vectors of the ground state's edges is 1.91 eV before any shift."]}, "run_times": {"this_property": ["Our DFT code, r²SCAN single point, 8 runs (8 atoms): from 5 s (196 k-points) to 9 s (432 k-points) on 4 vCPUs (AMD EPYC), summing to 54 s.", "Our DFT code, r²SCAN DFPT permittivity and Born charges with their ground state (8 atoms, 196 k-points, further k-points of its own for the field's response): 12 s on 16 vCPUs (AMD EPYC).", "The learned potential PET-OMAD, relaxation, and quasi-harmonic phonons in supercells (8-atom unit cell): 2.2 min on 4 vCPUs (AMD EPYC).", "Our DFT code, r²SCAN single point with band energies, 8 runs (8 atoms): from 5 s to 8 s (both of those: 100 k-points, bands at 34 k-points) on 4 vCPUs (AMD EPYC), summing to 50 s.", "The learned potential PET-MAD, relaxation, and quasi-harmonic phonons in supercells (8-atom unit cell): 2.5 min on 4 vCPUs (AMD EPYC)."]}}